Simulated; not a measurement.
{"formula": "B4C", "space_group": "R-3m", "property": "effective masses", "method": {"name": "r²SCAN without spin–orbit coupling or phonons, as the bare bands' conductivity masses, averaged over each edge's carriers at 300 K", "program": "The DFT code and BoltzTraP2 26.3.1", "known_error": "In our tests against HSE06 with spin–orbit coupling, r²SCAN's mean masses were 8% off for the electrons of 12 semiconductors and 13% off for the holes of nine, which were mostly too light."}, "notes": ["A carrier's mass is the harmonic mean over directions.", "The distance to the next band is the least at one k-point, among the states within 0.1 eV of the edge.", "Coordinates of k are in the reciprocal axes of the conventional cell.", "The remaining notes are on the crystal's structure and ground state.", "A real form can lie above another if it is made at high pressure or temperature. DFT can also misrank two forms, as r²SCAN puts rutile above anatase, and hcp Co above bcc.", "The gap in r²SCAN is typically 20 to 30% too narrow, by our tests."], "values": {"electron_mass_mₑ": 1.3, "electron_masses_by_direction_mₑ": {"in the ab plane": 1.1, "along c": 2.2}, "electron_density_of_states_mass_mₑ": 4.0, "effective_density_of_conduction_states_at_300_K_per_cm3": 2e+20, "conduction_bottom_at": "near k = (0.54, 0, 0.17)", "distance_to_the_next_conduction_band_eV": 0.6, "hole_mass_mₑ": 0.72, "hole_masses_by_direction_mₑ": {"in the ab plane": 1.2, "along c": 0.4}, "hole_density_of_states_mass_mₑ": 4.1, "effective_density_of_valence_states_at_300_K_per_cm3": 2.1e+20, "valence_top_at": "near k = (0.33, 0, 0.29)", "distance_to_the_next_valence_band_eV": 0.0}, "structure": {"cell": {"a": 5.632, "c": 12.076}, "sites": [["B", "18h", 0.1079, 0.8921, 0.3861], ["B", "18h", 0.166, 0.834, 0.1404], ["C", "3a", 0, 0, 0], ["C", "6c", 0, 0, 0.1098]], "relaxed_in": "r²SCAN", "starting_structure": "a calculated one from the Alexandria database"}, "ground_state": {"method": "r²SCAN", "program": "dft", "energy_above_hull_meV_per_atom": 78, "magnetic_order": "none"}, "notes_on_the_results": {"notes": ["The remaining notes are on the crystal's structure and ground state.", "The crystal lies 78 meV per atom above another structure of this formula, one from the Materials Project in space group Cm."]}, "run_times": {"this_property": ["r²SCAN single point with band energies, 2 runs (15 atoms, 80 k-points): 4 s (bands at 65 k-points) and 4 s (bands at 2 k-points) on 4 vCPUs (AMD EPYC).", "r²SCAN single point with band energies, 5 runs (15 atoms, 80 k-points): from 5 s (bands at 267 k-points) to 9 s (bands at 320 k-points) on 16 vCPUs (AMD EPYC), summing to 32 s.", "BoltzTraP2, band interpolation and Boltzmann transport (15 atoms, 4 bands, 790 irreducible k-points): 44 s on 4 vCPUs (AMD EPYC).", "Together these used 12 vCPU-minutes."]}}